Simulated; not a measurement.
{"formula": "PbGaO(BO3)", "space_group": "Pnma", "property": "Bader charges", "method": {"name": "r²SCAN, with Bader's analysis of the density", "program": "our DFT code", "known_error": "In our tests on over 100 crystals, our DFT code's and VASP's mean charges of an element differed by 0.01 e in the median, and by about 0.3 e at most, in perchlorates, where our DFT code's match a calculation with all the electrons."}, "notes": ["Sites are numbered by element in the order of the structure's list, and are given only where an element's atoms differ by 0.05 e or more.", "A Bader charge is not an oxidation state: in a salt it's usually smaller, and in an alloy it also counts how the atoms share the space.", "Our own script averages the atoms' charges, and gives any maximum of the density on a bond between two like atoms of a non-metal or metalloid to those atoms.", "The values leave out spin–orbit coupling.", "The remaining notes are on the crystal's structure and ground state.", "The gap in r²SCAN is typically 20 to 30% too narrow, by our tests.", "With spin–orbit coupling a gap in r²SCAN is usually too narrow, so it needn't be nearer the real one than the gap without."], "values": {"mean_charges_e": {"Pb": 1.38, "Ga": 2.03, "B": 2.4, "O": -1.45}, "charges_of_unlike_sites_e": {"O1": -1.53, "O2": -1.28, "O3": -1.5}, "mean_basin_volumes_Å3": {"Pb": 23.8, "Ga": 7.0, "B": 1.7, "O": 13.4}}, "structure": {"cell": {"a": 7.093, "b": 5.902, "c": 8.223}, "sites": [["Pb", "4c", 0.0692, 0.25, 0.3599], ["Ga", "4a", 0, 0, 0], ["B", "4c", 0.2761, 0.25, 0.7634], ["O", "4c", 0.1748, 0.25, 0.9063], ["O", "4c", 0.4004, 0.25, 0.3845], ["O", "8d", 0.1716, 0.5474, 0.1924]], "relaxed_in": "r²SCAN", "starting_structure": "a measured one from the Crystallography Open Database"}, "ground_state": {"method": "r²SCAN", "program": "our DFT code", "energy_above_hull_meV_per_atom": 0, "magnetic_order": "none"}, "run_times": {"this_property": ["Our DFT code, r²SCAN single point with Bader charges (28 atoms, 120 k-points): 16 s on 16 vCPUs (AMD EPYC)."]}}